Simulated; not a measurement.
{"formula": "RbTlAl2Cl8", "space_group": "R-3", "property": "spin–orbit splittings at the band edges", "method": {"name": "r²SCAN with spin–orbit coupling", "program": "dft", "known_error": "In our tests on 11 semiconductors with no atom heavier than tellurium, r²SCAN's split-off energies were typically 5% under the measured ones (in Carrier and Wei, arXiv:cond-mat/0403409), while its gaps are usually too narrow, and its spin splittings have had only one test against measurement (Sakano et al., arXiv:1205.3005)."}, "notes": ["The bands, and so the gap, were made self-consistent with spin–orbit coupling, with no atom moved.", "The crystal has an inversion, which with time reversal keeps every level twofold, so no band's spins are split.", "Coordinates of k are in the reciprocal axes of the conventional cell.", "The remaining notes are on the crystal's structure and ground state.", "Without spin–orbit coupling, the gap in r²SCAN+rVV10 of a halide of Tl or Pb is typically about 10% too narrow.", "With spin–orbit coupling a gap in r²SCAN+rVV10 is usually too narrow, so it needn't be nearer the real one than the gap without."], "values": {"r²SCAN_gap_without_the_coupling_eV": 5.32, "r²SCAN_gap_with_the_coupling_eV": 4.89, "valence_top_at": "near k = (0.08, 0.12, 0.08)", "conduction_bottom_at": "zone-boundary point k = (0, 0, 1.5)", "valence_spin_splitting_meV": 0, "valence_spin_splitting_coefficient_α_eV_Å": 0, "conduction_spin_splitting_meV": 0, "conduction_spin_splitting_coefficient_α_eV_Å": 0}, "structure": {"cell": {"a": 6.693, "c": 26.798}, "sites": [["Rb", "3a", 0, 0, 0], ["Tl", "3b", 0, 0, 0.5], ["Al", "6c", 0, 0, 0.2588], ["Cl", "6c", 0, 0, 0.3387], ["Cl", "18f", 0.0011, 0.4094, 0.4349]], "relaxed_in": "r²SCAN+rVV10", "starting_structure": "a calculated one from the Alexandria database"}, "ground_state": {"method": "r²SCAN+rVV10", "program": "dft", "energy_above_hull_meV_per_atom": 10, "magnetic_order": "none"}, "notes_on_the_results": {"notes": ["Without the coupling, the conduction edge at the zone-boundary point k = (0, 0, 1.5) has three levels within 851 meV. With it, the second pair of levels there lies 1.04 eV higher than the first, and the third 1.60 eV higher. The closest fit to one threefold level has a split-off energy of 1.10 eV. That doesn't count as a value, since levels so far apart may be unrelated, and fit by chance.", "Without the coupling, the valence edge isn't a threefold level that lies clear of the other bands, so it gets no split-off energy."]}, "run_times": {"this_property": ["r²SCAN single point (12 atoms, 32 k-points): 7 s on 4 vCPUs (Intel Xeon).", "r²SCAN single point (12 atoms, 196 k-points): 8 s on 16 vCPUs (Intel Xeon).", "r²SCAN single point with band energies (12 atoms, 32 k-points, bands at 51 k-points): 18 s on 16 vCPUs (Intel Xeon).", "r²SCAN single point with band energies, 2 runs (12 atoms, 32 k-points): 15 s (bands at 18 k-points) and 16 s (bands at 15 k-points) on 4 vCPUs (Intel Xeon).", "r²SCAN+SOC single point with band energies (12 atoms, 32 k-points, with a search for the band edges over many further k-points): 11 s on 16 vCPUs (Intel Xeon).", "Together these used 12 vCPU-minutes."]}}